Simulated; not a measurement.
{"formula": "Li2ZnSiO4", "space_group": "Pmn2_1", "property": "Bader charges", "method": {"name": "r²SCAN, with Bader's analysis of the density", "program": "our DFT code", "known_error": "In our tests on over 100 crystals, our DFT code's and VASP's mean charges of an element differed by 0.01 e in the median, and by about 0.3 e at most, in perchlorates, where our DFT code's match a calculation with all the electrons."}, "notes": ["A Bader charge is not an oxidation state: in a salt it's usually smaller, and in an alloy it also counts how the atoms share the space.", "Our own script averages the atoms' charges, and gives any maximum of the density on a bond between two like atoms of a non-metal or metalloid to those atoms.", "The remaining notes are on the crystal's structure and ground state.", "The gap in r²SCAN is typically 20 to 30% too narrow, by our tests."], "values": {"mean_charges_e": {"Li": 0.9, "Zn": 1.32, "Si": 3.3, "O": -1.6}, "mean_basin_volumes_Å3": {"Li": 2.9, "Zn": 10.5, "Si": 2.8, "O": 15.3}}, "structure": {"cell": {"a": 6.073, "b": 5.366, "c": 4.938}, "sites": [["Li", "4b", 0.2485, 0.1672, 0], ["Zn", "2a", 0, 0.3391, 0.4978], ["Si", "2a", 0, 0.6723, 0.9934], ["O", "2a", 0, 0.3826, 0.0996], ["O", "2a", 0, 0.6738, 0.6625], ["O", "4b", 0.22, 0.8187, 0.1031]], "relaxed_in": "r²SCAN", "starting_structure": "a calculated one from the Materials Cloud three-dimensional crystals database, as copied in the data set Massive Atomic Diversity"}, "ground_state": {"method": "r²SCAN", "program": "our DFT code", "energy_above_hull_meV_per_atom": 0, "magnetic_order": "none"}, "run_times": {"this_property": ["Our DFT code, r²SCAN single point with Bader charges (16 atoms, 240 k-points): 23 s on 4 vCPUs (AMD EPYC)."]}}